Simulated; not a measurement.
{"formula": "Cd4Te3Se", "space_group": "Pmm2", "property": "surface energy and band edges", "of": {"face": "(0 1 0)", "terminations": ["CdTe, with CdTe at 2.36 Å and CdSe at 4.54 Å beneath it as cut", "CdTe, with CdSe at 2.18 Å beneath it as cut"]}, "method": {"name": "r²SCAN+rVV10 on a slab, with HSE06 for the band edges that are marked so", "program": "dft", "known_error": "In our tests on ten faces, ionisation energies were on average 0.4 eV off in HSE06 and 0.8 in r²SCAN, and up to 1.1 and 1.7 too low (MgO), and seven faces' affinities 0.3 and 0.4 eV off on average, and up to 0.9 and 1.2; the surface energy is untested."}, "notes": ["The cut breaks 6.9 Cd–Te (2.80 to 2.83 Å) bonds per nm², for the two new faces together.", "The slab's two sides differ, so its energy and stress are their means, and any pair of numbers is in the order of the terminations.", "The slab is bare and stoichiometric. A learned potential (PET-OMat) chose its cut and starting positions, from which r²SCAN+rVV10 relaxed it, with its middle held. A reconstruction may have been missed.", "The remaining notes are on the crystal's structure and ground state.", "Without spin–orbit coupling, a narrow gap in r²SCAN+rVV10 of a compound of Sb, Te, Hg or Tl can be too wide as well as too narrow.", "With spin–orbit coupling a gap in r²SCAN+rVV10 is usually too narrow, so it needn't be nearer the real one than the gap without."], "values": {"mean_surface_energy_J_per_m2": 0.38, "ionisation_energy_eV": [5.49, 5.57], "electron_affinity_eV": [4.5, 4.59], "ionisation_energy_hse06_eV": [5.71, 5.8], "electron_affinity_hse06_eV": [4.32, 4.41], "mean_tensile_surface_stress_averaged_over_directions_N_per_m": 0.4, "outer_atoms_move_out_from_slab_middle_A": [{"Cd": -0.55, "Te": 0.23}, {"Cd": -0.63, "Te": 0.27}]}, "structure": {"cell": {"a": 4.538, "b": 9.084, "c": 6.394}, "sites": [["Cd", "1a", 0, 0, 0], ["Cd", "1b", 0, 0.5, 0.0353], ["Cd", "2h", 0.5, 0.2618, 0.5], ["Te", "1c", 0.5, 0, 0.2603], ["Te", "2g", 0, 0.2581, 0.7595], ["Se", "1d", 0.5, 0.5, 0.2581]], "relaxed_in": "r²SCAN+rVV10", "starting_structure": "a calculated one from the Materials Project", "slab": {"atoms": 24, "thickness_A": 27.3, "surface_cell": {"a": 4.54, "b": 6.39, "gamma": 90.0}}}, "ground_state": {"method": "r²SCAN+rVV10", "program": "dft", "energy_above_hull_meV_per_atom": 8, "magnetic_order": "none"}, "notes_on_the_results": {"notes": ["The values leave out spin–orbit coupling, which takes the crystal's gap from 0.98 to 0.77 eV, and can move both band edges.", "Another cut of this face gives 0.41 J/m², as the mean of its two sides."]}, "run_times": {"this_property": ["The learned potential PET-OMat, first guess at the structure, which DFT may not use (8 atoms): 9 s on 4 vCPUs (AMD EPYC).", "The learned potential PET-OMat, screening and relaxations of candidate slabs, 3 runs (at most 128 atoms): from 26 s (1 face) to 3.5 min (13 faces) on 16 vCPUs (AMD EPYC), summing to 5.0 min.", "r²SCAN+rVV10 single point, 13 runs: from 18 s (16 atoms, 35 k-points, cell with vacuum) to 76 s (48 atoms, 16 k-points, cell with vacuum) on 16 vCPUs (AMD EPYC), summing to 9.2 min.", "r²SCAN+rVV10 single point, 6 runs: from 15 s (8 atoms, 140 k-points) to 54 s (32 atoms, 4 k-points, cell with vacuum) on 4 vCPUs (AMD EPYC), summing to 3.2 min.", "r²SCAN+rVV10 relaxation in a fixed cell, 8 runs (cell with vacuum): from 20 s (16 atoms, 20 k-points, 4 steps) to 75 s (40 atoms, 12 k-points, 5 steps) on 16 vCPUs (AMD EPYC), summing to 5.6 min.", "r²SCAN+rVV10 single point with band energies, 4 runs (cell with vacuum): from 55 s (24 atoms, 35 k-points, bands at 22 k-points) to 1.9 min (40 atoms, 20 k-points, bands at 14 k-points) on 16 vCPUs (AMD EPYC), summing to 5.4 min.", "r²SCAN+rVV10 single point with band energies, 2 runs (8 atoms, bands at 1 k-point): 13 s (72 k-points) and 17 s (108 k-points) on 4 vCPUs (AMD EPYC).", "HSE06 single point with band energies (8 atoms, 72 k-points, bands at 1 k-point): 47 s on 16 vCPUs (Intel Xeon).", "HSE06 single point, 4 runs (cell with vacuum): from 4.5 min (16 atoms, 12 k-points) to 30 min (32 atoms, 4 k-points) on 16 vCPUs (AMD EPYC), summing to 46 min.", "Together these used 19 vCPU-hours.", "These runs were for 4 cuts of its faces together."]}}